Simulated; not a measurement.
{"formula": "SrSF", "space_group": "Cmce", "property": "spin–orbit splittings at the band edges", "method": {"name": "r²SCAN with spin–orbit coupling", "program": "dft", "known_error": "In our tests on 11 semiconductors with no atom heavier than tellurium, r²SCAN's split-off energies were typically 5% under the measured ones (in Carrier and Wei, arXiv:cond-mat/0403409), while its gaps are usually too narrow, and its spin splittings have had only one test against measurement (Sakano et al., arXiv:1205.3005)."}, "notes": ["The bands, and so the gap, were made self-consistent with spin–orbit coupling, with no atom moved.", "The crystal has an inversion, which with time reversal keeps every level twofold, so no band's spins are split.", "Coordinates of k are in the reciprocal axes of the conventional cell.", "The remaining notes are on the crystal's structure and ground state.", "The gap in r²SCAN is typically 20 to 30% too narrow, by our tests."], "structure": {"cell": {"a": 13.201, "b": 6.047, "c": 6.042}, "sites": [["Sr", "8d", 0.1489, 0, 0], ["S", "8f", 0, 0.1234, 0.3766], ["F", "8e", 0.25, 0.2573, 0.25]], "relaxed_in": "r²SCAN", "starting_structure": "a calculated one from the Alexandria database"}, "values": {"r²SCAN_gap_without_the_coupling_eV": 2.0, "r²SCAN_gap_with_the_coupling_eV": 2.0, "valence_top_at": "zone-boundary point k = (1, 0, 0)", "conduction_bottom_at": "near k = (1, 0.27, 0.24)", "valence_spin_splitting_meV": 0, "valence_spin_splitting_coefficient_α_eV_Å": 0, "conduction_spin_splitting_meV": 0, "conduction_spin_splitting_coefficient_α_eV_Å": 0}, "ground_state": {"method": "r²SCAN", "program": "dft", "energy_above_hull_meV_per_atom": 13, "magnetic_order": "none"}, "notes_on_the_results": {"notes": ["Without the coupling, neither edge is a threefold level that lies clear of the other bands, so no split-off energy is given."]}, "run_times": {"this_property": ["r²SCAN+SOC single point with band energies (12 atoms, 36 k-points, with a search for the band edges over many further k-points): 37 s on 16 vCPUs (AMD EPYC)."]}}